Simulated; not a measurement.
{"formula": "LaGaF6", "space_group": "R-3m", "property": "electric field gradients and quadrupole couplings", "method": {"name": "r²SCAN", "program": "dft", "known_error": "In our tests on 74 crystals, 83 quadrupole couplings of various elements lay typically 10% from the measured ones, and within 25% four times in five, though small ones can be far off."}, "notes": ["The gradients are for atoms at rest. Vzz is the tensor's principal value of largest size. A coupling is the size of eQVzz/h, for the isotope's tabulated quadrupole moment Q (Stone, IAEA, INDC(NDS)-0833, 2021).", "The remaining notes are on the crystal's structure and ground state.", "The gap of a halide in r²SCAN is typically 25 to 35% too narrow, by our tests."], "caution": "Some of these results are doubtful; see the notes after them.", "values": {"sites": {"La": {"Vzz_1e21_V_per_m2": 7.6, "asymmetry": 0.0, "isotope": "139La", "quadrupole_coupling_size_MHz": 37.8, "highest_NQR_line_MHz": 8.11}, "Ga": {"Vzz_1e21_V_per_m2": -2.15, "asymmetry": 0.0, "Vzz_axis": "along c", "isotope": "69Ga", "quadrupole_coupling_size_MHz": 8.9, "highest_NQR_line_MHz": 4.45}, "F": {"Vzz_1e21_V_per_m2": -7.94, "asymmetry": 0.99}}}, "structure": {"cell": {"a": 6.996, "c": 6.836}, "sites": [["La", "3a", 0, 0, 0], ["Ga", "3b", 0, 0, 0.5], ["F", "18h", 0.1207, 0.8793, 0.6723]], "relaxed_in": "r²SCAN", "starting_structure": "a calculated one from the Alexandria database"}, "ground_state": {"method": "r²SCAN", "program": "dft", "energy_above_hull_meV_per_atom": 49, "magnetic_order": "none"}, "notes_on_the_results": {"notes": ["By Löwdin's projections, Ga's p orbital along the axis of Vzz holds 0.41 electrons, and the two across it 0.37 each on average. These counts move charge from anions to cations, so they compare only between sites with like neighbours, and to about 0.03 electron. In our tests an imbalance of under 0.2 electron followed the gradient poorly.", "Where the asymmetry is near 1, Vzz's sign and axis say little."]}, "run_times": {"this_property": ["r²SCAN single point with electric field gradients (8 atoms, 432 k-points): 10 s on 4 vCPUs (Intel Xeon).", "r²SCAN single point (8 atoms, 432 k-points): 12 s on 4 vCPUs (Intel Xeon).", "Together these used 88 vCPU-seconds."]}}